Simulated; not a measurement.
{"formula": "FeRhPd2", "space_group": "P4mm", "property": "optical response and colour of a metal", "method": {"name": "r²SCAN", "program": "dft", "known_error": "In our tests on 21 metals, its reflectance near 633 nm missed the measured one by 4 percentage points in the median, but by 19 to 28 in copper, TiN and AuAl₂, and in an earlier test by 38 in VN."}, "notes": ["The spectrum is that of independent particles, without local fields or spin–orbit coupling. The free electrons' damping isn't calculated, but taken as 0.1 eV. The transitions between bands are smeared by 0.1 eV, and their lifetimes, which would smooth peaks and dips, are left out.", "A reflectance is a flat surface's at normal incidence, and the colour is that of its mirror reflection in daylight. They and ε are means over polarisations. The film is free-standing and has that mean ε, and the sunlight is AM1.5G. The sphere is far smaller than the wavelength, and a value for a range is a mean over photon energy.", "These are the figures of the magnetic order that is given, and can change much with that order. The plasma energy and colour can be far off if the moments are false.", "The lowest plasmon is taken as the first energy at which ε₁ rises through zero with an ε₂ under 2, or under 5 if that zero is sharp. The strongest peak of energy loss can lie far higher. Over 8 eV ε₁ often grazes zero, so the plasmon can be many eV wide, and another zero could have counted. Its energy hasn't been tested against measurement.", "The remaining notes are on the crystal's structure and ground state.", "r²SCAN puts the magnetic metals Cr, Fe and Co too low in energy beside many of their compounds, so one that has been made can seem unstable, most of all where that element is among its competing phases.", "r²SCAN can give a metal moments that are too large, or that the real one lacks, and can choose the wrong order."], "caution": "The crystal's structure or ground state is in some doubt; see the notes after the results.", "structure": {"cell": {"a": 2.806, "c": 7.24}, "sites": [["Fe", "1a", 0, 0, 0], ["Rh", "1b", 0.5, 0.5, 0.2194], ["Pd", "1a", 0, 0, 0.4884], ["Pd", "1b", 0.5, 0.5, 0.7634]], "relaxed_in": "r²SCAN", "starting_structure": "a calculated one from the Alexandria database"}, "values": {"unscreened_plasma_energy_of_free_electrons_eV": 6.07, "least_unscreened_plasma_energy_over_polarisations_eV": 4.74, "polarisation_of_plasmon_and_onset": "across c", "lowest_plasmon_eV": 8.35, "interband_onset_eV": null, "reflectance_percent": {"450 nm": 63, "550 nm": 67, "633 nm": 66, "650 nm": 67}, "permittivity_at_633_nm": {"ε1": -11, "ε2": 25}, "interband_ε2": {"0.5 eV": 76, "0.75 eV": 68, "1 eV": 44, "1.25 eV": 35, "1.5 eV": 32, "2 eV": 24, "3 eV": 14, "5 eV": 5.4}, "plasmonic_quality_−ε1/ε2_at_633_nm": 0.44, "colour_CIELAB": {"L*": 85, "a*": -1, "b*": 3, "C*": 3}, "sunlight_absorbed_by_an_opaque_piece_percent": 30, "daylight_through_a_10_nm_film_percent": 18, "width_of_hyperbolic_range_eV": 0.0, "absorption_of_a_small_sphere_in_water_um2_per_um3": {"400 to 700 nm": 13, "700 to 1350 nm": 3.5}, "mean_interband_ε2_from_800_to_2500_nm": 49}, "ground_state": {"method": "r²SCAN", "program": "dft", "energy_above_hull_meV_per_atom": 58, "magnetic_order": "ferromagnetic"}, "notes_on_the_results": {"notes": ["The free electrons' plasma energy is 6.07 eV (6.6 across c and 4.7 along c). The plasmon is given for light polarised across c, where the crystal conducts best. With the transitions between bands, the lowest plasmon lies at 8.35 eV, where that polarisation's ε₁ rises through zero and ε₂, with the free electrons' part, is 1.9.", "For light polarised across c, the ε₂ of the transitions between bands is already over 1 at 0.3 eV, the lowest energy that is looked at, so no onset is given. A clear window, in which it stays under 1 just above the plasmon, is looked for only where the plasmon lies under 5 eV.", "The absorption of a small sphere of it in water has no strong, clear peak between 0.5 and 5 eV, but rises to 99 μm² per μm³ by 5 eV. The sphere's plasmon needs ε₁ near −3.5 and a small ε₂.", "The remaining notes are on the crystal's structure and ground state.", "The ground state leaves out spin–orbit coupling, which is strong on Rh, and can change or remove the moments, and with them the order and any gap."]}, "run_times": {"this_property": ["r²SCAN single point with independent-particle optics (4 atoms, 3,888 k-points, 78 bands, k·p interpolation between the k-points, spin-polarised): 5.3 min on 4 vCPUs (AMD EPYC)."]}}